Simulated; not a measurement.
{"formula": "KPd2Te3", "space_group": "R-3m", "property": "relaxed structure and formation energy", "method": {"name": "r²SCAN+rVV10", "program": "dft"}, "notes": ["A learned potential took the relaxation's first steps, and DFT finished it. No distortion of lower symmetry was looked for, except any that an order of spins or orbitals brings, so the crystal may be unstable against one.", "The values with spin–orbit coupling rest on a further run, with no atom moved. All the others leave it out.", "The hull is built from a list of measured and predicted phases of these elements, in the same method. Most of those were relaxed by a learned potential and then loosely by DFT, which in a few left the potential's cell as it was.", "In our tests the cohesive energies of 22 transition metals missed by 0.4 eV per atom on average, and a compound carries its elements' errors in proportion.", "A label such as Pd1 counts that element's sites, in the structure's order.", "The formation energy is relative to bcc K, fcc Pd (ferromagnetic in r²SCAN+rVV10, unlike the real metal; the moments lower that metal by about 10 meV per Pd atom) and trigonal Te.", "Our list of phases has no other structure of this formula, so none was compared.", "Its two gaps alone don't show whether spin–orbit coupling has inverted the bands.", "Without spin–orbit coupling, a narrow gap in r²SCAN+rVV10 of a compound of Sb, Te, Hg or Tl can be too wide as well as too narrow.", "With spin–orbit coupling a gap in r²SCAN+rVV10 is usually too narrow, unless the bands are inverted, so it needn't be nearer the real one than the gap without."], "caution": "Some of these results are doubtful; see the notes after them.", "structure": {"cell": {"a": 7.902, "c": 19.434}, "sites": [["K", "6c", 0, 0, 0.2093], ["Pd", "3a", 0, 0, 0], ["Pd", "9e", 0.5, 0, 0], ["Te", "18h", 0.1623, 0.8377, 0.5977]], "relaxed_in": "r²SCAN+rVV10", "before_relaxation": {"source": "a calculated one from the Alexandria database", "space_group": "R-3m", "cell": {"a": 8.06, "c": 19.908}, "sites": [["K", "6c", 0, 0, 0.2073], ["Pd", "3a", 0, 0, 0], ["Pd", "9e", 0.5, 0, 0], ["Te", "18h", 0.1618, 0.8382, 0.6009]]}}, "values": {"formation_energy_eV_per_atom": -0.592, "energy_above_hull_meV_per_atom": 6, "cohesive_energy_eV_per_atom": 3.48, "band_gap_eV": 0.21, "gap_is_direct": true, "least_direct_gap_eV": 0.21, "density_g_per_cm3": 6.02, "volume_Å3_per_atom": 29.19, "magnetic_order": "none", "formation_energy_with_spin_orbit_eV_per_atom": -0.583, "band_gap_with_spin_orbit_eV": 0.1, "least_direct_gap_with_spin_orbit_eV": 0.1, "dimensions_of_bonding": 3, "is_polar": false, "nearest_neighbours_Å": {"Pd–Te": 2.62, "K–Pd": 3.32}, "neighbours": {"K": "3 Pd at 3.32 Å and 9 Te (3 at 3.59 and 6 at 4.09 Å) [3 more Te at 4.36 Å]", "Pd1": "6 Te at 2.70 Å [PdTe₆ octahedron, angles 83 to 97°]", "Pd2": "4 Te at 2.62 Å and 2 K at 3.32 Å [PdTe₄ square, angles 86 to 94°]", "Te": "3 Pd (2 at 2.62 and 1 at 2.70 Å) and 3 K (1 at 3.59 and 2 at 4.09 Å)"}, "shortest_distances_of_other_pairs_Å": {"Pd–Pd": 3.95}, "lowest_mixture_of_other_formulas": [{"formula": "K2PdTe2", "space_group": "Immm", "share_of_atoms": 0.417, "formation_energy_eV_per_atom": -0.928, "structure_is_from": "the Materials Project"}, {"formula": "PdTe2", "space_group": "P-3m1", "share_of_atoms": 0.375, "formation_energy_eV_per_atom": -0.349, "structure_is_from": "the Materials Project"}, {"formula": "Pd3Te2", "space_group": "R32", "share_of_atoms": 0.208, "formation_energy_eV_per_atom": -0.389, "structure_is_from": "OQMD"}], "energy_above_that_mixture_meV_per_atom": 6}, "notes_on_the_results": {"notes": ["With a gap as narrow as this crystal's, r²SCAN+rVV10 can put the wrong valley lowest, as it does in Ge.", "Through its 6 Te, Pd1 shares edges with 6 Pd. Through its 4 Te, Pd2 shares edges with 2 Pd, and corners with 4 Pd (Pd–Te–Pd 98°). That count leaves out K.", "The relaxed crystal is itself among the listed phases, one from Alexandria.", "No moments survive from a start with parallel spins.", "The band gap is direct, at the zone-boundary point k = (0, 0.5, 1). The valence bands are as high at a point near k = (0.14, 0.43, 1), to within 0.01 eV. Here k is in the reciprocal axes of the conventional cell."], "on_the_method": {"known_error": "On compounds with a large volume per atom in our tests, it missed measured formation enthalpies by 0.06 eV per atom and volumes by 1.7% on average. Its competing phases and elements may have used any of our builds. Put on one zero, their energies agreed within 0.13 meV per atom in nine of ten, but about one magnetic run in fifty ended in another state."}}, "run_times": {"relaxation_and_ground_state": ["The learned potential PET-MAD, first guess at the structure, which DFT may not use (12 atoms): 9 s on 4 vCPUs (AMD EPYC).", "r²SCAN+rVV10 single point, 6 runs (12 atoms): from 7 s (50 k-points) to 28 s (3×3×3 k-mesh, spin-polarised) on 4 vCPUs, summing to 93 s.", "r²SCAN+rVV10 relaxation (12 atoms, 4×4×4 k-mesh, 5 steps): 10 s on 16 vCPUs (Intel Xeon).", "r²SCAN+rVV10 single point with band energies, 2 runs (12 atoms, 4×4×4 k-mesh): 8 s (bands at 26 k-points) and 12 s (bands at 62 k-points) on 16 vCPUs (Intel Xeon).", "r²SCAN+rVV10+SOC single point with band energies, 2 runs (12 atoms, 50 k-points): 18 s (bands at 11 k-points) and 52 s (with a search for the band edges over many further k-points) on 16 vCPUs (Intel Xeon).", "Together these used 33 vCPU-minutes."]}}